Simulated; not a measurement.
{"formula": "FeSc2SnO6", "space_group": "P1", "property": "refractive index and optical absorption", "method": {"name": "r²SCAN+U by independent particles, moved to HSE06's gap, without excitons, local fields, phonons or spin–orbit coupling", "program": "dft", "known_error": "We have no test on magnets, and in our tests on 54 other crystals with direct gaps over 1.2 eV, it missed the refractive index measured below the gap by 3% on average."}, "notes": ["Those differ slightly, which adds to the error of any difference between the runs, and can by itself fail a check.", "In a magnet one shift for all transitions is crude, and those within an ion's own shell, which colour many such crystals, are missing.", "The onsets share the error of HSE06's gap. In our tests on 44 magnetic insulators of 3d metals, HSE06 missed the measured gap, mostly an edge of absorption, by 0.7 eV on average, and was usually too wide.", "The remaining notes are on the crystal's structure and ground state.", "In our tests on oxides, the gap in r²SCAN with a U missed measured ones by 0.5 eV on average, and was about as often too wide as too narrow.", "r²SCAN+U can choose the wrong magnetic order, or give one to a crystal that really has none."], "caution": "The crystal's structure or ground state is in some doubt; see the notes after the results.", "structure": {"cell": {"a": 5.304, "b": 5.328, "c": 5.647, "alpha": 117.23, "beta": 90.97, "gamma": 119.58}, "sites": [["Fe", "1a", 0, 0, 0], ["Sc", "1a", 0.2157, 0.4295, 0.6376], ["Sc", "1a", 0.7182, 0.4359, 0.1409], ["Sn", "1a", 0.5092, 0.0151, 0.5178], ["O", "1a", 0.1214, 0.5377, 0.3304], ["O", "1a", 0.322, 0.2213, 0.817], ["O", "1a", 0.4091, 0.2099, 0.3197], ["O", "1a", 0.6083, 0.9163, 0.8233], ["O", "1a", 0.8006, 0.9155, 0.331], ["O", "1a", 0.9067, 0.5001, 0.8161]], "relaxed_in": "r²SCAN+U (U = 2.5 eV on Fe)", "starting_structure": "a calculated one from the Alexandria database"}, "values": {"refractive_index_at_long_wavelengths": 2.04, "electronic_permittivity": 4.18, "refractive_index_at_589_nm": 2.1, "refractive_index_at_589_nm_by_polarisation": {"nearly perpendicular to the ab plane": 2.06, "at 25° from b": 2.11, "at 5° from a": 2.11}, "birefringence_at_long_wavelengths": 0.048, "birefringence_at_589_nm": 0.05, "abbe_number": null, "onset_of_direct_absorption_at_1_per_μm_eV": 3.35, "onset_above_band_gap_eV": 0.68, "onset_of_direct_absorption_at_10_per_μm_eV": 4.73, "direct_absorption_at_589_nm_per_μm": 0, "efficiency_of_an_ideal_solar_cell_0.5_μm_thick_by_direct_absorption_percent": 2.3}, "ground_state": {"method": "r²SCAN+U", "program": "dft", "energy_above_hull_meV_per_atom": 44, "magnetic_order": "antiferromagnetic"}, "notes_on_the_results": {"notes": ["Every transition is moved up by 0.48 eV, which makes the least direct gap 2.67 eV, as in HSE06. That is also its band gap.", "The transition across r²SCAN+U's least direct gap is weak: its Kane energy 2|p|²/m is 0.04 eV, as a mean over polarisations. The first transition at that point whose mean Kane energy is 1 eV or more lies 2.26 eV higher.", "Direct absorption that is under 1 per μm, but can still matter in a thick piece, begins at the least direct gap of 2.67 eV.", "Some polarisation reaches 1 per μm at 3.30 eV, and at 4.03 eV all of them do, a spread of 0.73 eV. The first polarisation lies at 56° from b and the last at 40° from a, 68° apart. In between, the strongest absorption falls back to 1.8 per μm, at 3.77 eV.", "Up to 10 eV, the mean ε₂, smoothed, has peaks of 5.5 at 7.2 eV and 5.7 at 8.9 eV.", "The mean index rises by 0.0427 from 656 to 486 nm, for an Abbe number of 25.7, which doesn't count, since the crystal absorbs at or near those wavelengths.", "Sunlight (AM1.5G) offers 4.3 mA/cm² above the band gap of 2.67 eV, of which a film 500 nm thick on a mirror, with no reflection at its front, absorbs 1.1. With only the radiative loss of a perfect absorber with that gap, a film's efficiency would be 2.3%.", "The remaining notes are on the crystal's structure and ground state.", "The lowest calculated mixture of competing phases rests on the fitted energy of Fe, with which that metal's compounds are usually off by 0.1 eV for each of its atoms, and seldom by over 0.3. Alloys and other metal-rich compounds of Fe are left out in r²SCAN+U, and one of them might lower the mixture."]}, "run_times": {"this_property": ["HSE06 single point with band energies (20 atoms, 32 k-points, bands at 4 k-points, spin-polarised): 2.3 min on 16 vCPUs (AMD EPYC).", "PBEsol+U single point, 2 runs (20 atoms, 12 k-points, spin-polarised): 14 to 21 s each on 4 vCPUs (AMD EPYC).", "PBEsol+U search for the lowest filling of the orbitals (20 atoms, 12 k-points, spin-polarised, light settings): 35 s on 4 vCPUs (AMD EPYC).", "HSE06 single point with band energies (20 atoms, 32 k-points, bands at 4 k-points, spin-polarised): 16 min on 16 vCPUs (AMD EPYC).", "r²SCAN+U single point with independent-particle optics, 2 runs (20 atoms, 196 k-points, spin-polarised): 3.1 min (1 k-point for the optics, 58 empty bands) and 19 min (84 empty bands) on 16 vCPUs (AMD EPYC).", "Together these used 11 vCPU-hours."]}}